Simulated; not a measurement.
{"formula": "KSc5S8", "space_group": "C2/m", "property": "lattice thermal conductivity", "of": {"temperature_K": 300}, "method": {"name": "harmonic phonons by finite displacements in r²SCAN", "program": "Our DFT code for the forces and phonopy 4.13 for the interpolation, with our own scripts for the force constants and sums", "known_error": "In our tests of r²SCAN, 11 of 136 crystals with a measured structure had an imaginary mode, and in 7 crystals whose lowest mode was at 20i to 73i cm⁻¹, VASP's lay within 9 cm⁻¹ of it."}, "notes": ["Wavevectors q are in the reciprocal axes of the conventional cell.", "The remaining notes are on the crystal's structure and ground state.", "The gap in r²SCAN is typically 20 to 30% too narrow, by our tests."], "values": {"conductivity_W_per_m_K": null}, "structure": {"cell": {"a": 19.142, "b": 3.733, "c": 9.166, "beta": 104.95}, "sites": [["K", "2a", 0, 0, 0], ["Sc", "2d", 0, 0.5, 0.5], ["Sc", "4i", 0.1555, 0, 0.4562], ["Sc", "4i", 0.2042, 0, 0.8414], ["S", "4i", 0.0784, 0, 0.6481], ["S", "4i", 0.2674, 0, 0.3503], ["S", "4i", 0.3313, 0, 0.0094], ["S", "4i", 0.4188, 0, 0.6883]], "relaxed_in": "r²SCAN", "starting_structure": "a calculated one from the Alexandria database"}, "ground_state": {"method": "r²SCAN", "program": "our DFT code", "energy_above_hull_meV_per_atom": 13, "magnetic_order": "none"}, "notes_on_the_results": {"notes": ["No conductivity was calculated, since the Boltzmann equation needs every phonon to be real.", "There are imaginary modes at 4 of the 6 wavevectors that were calculated. The lowest calculated mode is 46i cm⁻¹ at q = (1/2, 1/2, 0). It has 99% of its kinetic energy on K, and moves the atoms mostly along a. K moves furthest. So the crystal would distort at 0 K, unless zero-point motion prevents it. Heat can make such a structure stable, which harmonic phonons can't show."]}, "run_times": {"this_property": ["Our DFT code, r²SCAN single point, 122 runs: from 9 s (14 atoms, 112 k-points) to 71 s (28 atoms, 56 k-points) on 16 vCPUs, summing to 66 min.", "Our DFT code, r²SCAN DFPT permittivity and Born charges with their ground state (14 atoms, 60 k-points, further k-points of its own for the field's response): 28 s on 16 vCPUs (Intel Xeon).", "phonopy, phonon spectrum and thermal properties from given force constants (14 atoms): 6 s on 4 vCPUs (AMD EPYC).", "phonopy, phonon density of states from given force constants (14 atoms): 3 s on 4 vCPUs (AMD EPYC).", "Together these used 18 vCPU-hours."]}}